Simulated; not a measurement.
{"formula": "Ba2InGa3", "space_group": "Cm", "property": "Bader charges", "method": {"name": "r²SCAN, with Bader's analysis of the density", "program": "our DFT code", "known_error": "In our tests on over 100 crystals, our DFT code's and VASP's mean charges of an element differed by 0.01 e in the median, and by about 0.3 e at most, in perchlorates, where our DFT code's match a calculation with all the electrons."}, "notes": ["A Bader charge is not an oxidation state: in a salt it's usually smaller, and in an alloy it also counts how the atoms share the space.", "Our own script averages the atoms' charges, and gives any maximum of the density on a bond between two like atoms of a non-metal or metalloid to those atoms.", "Electrons between the atoms, as in an electride, count as an atom's unless the density has a maximum there."], "structure": {"cell": {"a": 11.463, "b": 5.007, "c": 7.977, "beta": 133.69}, "sites": [["Ba", "2a", 0, 0, 0], ["Ba", "2a", 0.4989, 0, 0.6106], ["In", "2a", 0.1768, 0, 0.5743], ["Ga", "2a", 0.3334, 0, 0.0574], ["Ga", "2a", 0.6748, 0, 0.382], ["Ga", "2a", 0.8197, 0, 0.2188]], "relaxed_in": "r²SCAN", "starting_structure": "a calculated one from the Alexandria database"}, "values": {"mean_charges_e": {"Ba": 1.14, "In": -0.51, "Ga": -0.59}, "mean_basin_volumes_Å3": {"Ba": 28.2, "In": 30.0, "Ga": 26.4}}, "ground_state": {"method": "r²SCAN", "program": "our DFT code", "energy_above_hull_meV_per_atom": 43, "magnetic_order": "none"}, "run_times": {"this_property": ["Our DFT code, r²SCAN single point with Bader charges (6 atoms, 560 k-points): 49 s on 4 vCPUs (AMD EPYC)."]}}